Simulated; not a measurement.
{"formula": "KMoO2(PO4)", "space_group": "Fddd", "property": "infrared spectrum", "method": {"name": "r²SCAN, from the harmonic vibrations at Γ and the Born charges", "program": "dft", "known_error": "In our tests of r²SCAN on 200 measured infrared and Raman lines of 41 crystals, half of the frequencies were within 1.6% and nine in ten within 7%, soft ones worst, but no intensity was compared with a measurement."}, "notes": ["By symmetry, the optical modes are 12Ag + 14B1g + 14B2g + 14B3g, seen in Raman spectra alone; 13B1u + 13B2u + 13B3u, seen in infrared spectra alone; and 12Au, seen in neither.", "Only a few kinds of bond are examined in naming a mode's motion, so it may also stretch others.", "The lines are at their harmonic, transverse frequencies. Stability away from Γ wasn't calculated. Intensities are areas, averaged over directions and for a mole of the formula as it's written. A relative one has the largest as 100, and is null where symmetry forbids the line. Brackets give the direction of the field that is absorbed. Only the main shares of the kinetic energy are given.", "The remaining notes are on the crystal's structure and ground state.", "In a wide-gap oxide of Ti, V, Nb, Ta, Mo or W, the gap in r²SCAN is typically 0 to 15% below the measured edge of absorption, by our tests."], "values": {"infrared_active_lines": 39, "strongest_line_cm-1": 894, "its_intensity_km_per_mol": 1613, "total_intensity_km_per_mol": 7801, "highest_polar_longitudinal_frequency_cm-1": 1202, "lines": [{"frequency_cm-1": 45, "symmetry": "B1g", "relative_intensity": null, "raman_active": true, "kinetic_energy": "K 46%, O 37%, Mo 18%"}, {"frequency_cm-1": 57, "symmetry": "B3g", "relative_intensity": null, "raman_active": true, "kinetic_energy": "O 76%"}, {"frequency_cm-1": 74, "symmetry": "B3g", "relative_intensity": null, "raman_active": true, "kinetic_energy": "K 81%"}, {"frequency_cm-1": 75, "symmetry": "B1u (∥ c)", "relative_intensity": 0, "raman_active": false, "kinetic_energy": "O 59%, Mo 28%"}, {"frequency_cm-1": 79, "symmetry": "B2g", "relative_intensity": null, "raman_active": true, "kinetic_energy": "O 36%, K 34%, Mo 29%"}, {"frequency_cm-1": 80, "symmetry": "B3u (∥ a)", "relative_intensity": 2, "raman_active": false, "kinetic_energy": "K 48%, O 45%"}, {"frequency_cm-1": 87, "symmetry": "Ag", "relative_intensity": null, "raman_active": true, "kinetic_energy": "K 94%"}, {"frequency_cm-1": 88, "symmetry": "B1u (∥ c)", "relative_intensity": 0, "raman_active": false, "kinetic_energy": "K 93%"}, {"frequency_cm-1": 88, "symmetry": "Au", "relative_intensity": null, "raman_active": false, "kinetic_energy": "K 98%"}, {"frequency_cm-1": 90, "symmetry": "B3u (∥ a)", "relative_intensity": 2, "raman_active": false, "kinetic_energy": "O 53%, K 35%"}, {"frequency_cm-1": 92, "symmetry": "B1g", "relative_intensity": null, "raman_active": true, "kinetic_energy": "K 89%"}, {"frequency_cm-1": 98, "symmetry": "B2g", "relative_intensity": null, "raman_active": true, "kinetic_energy": "K 65%, O 20%"}, {"frequency_cm-1": 98, "symmetry": "B3g", "relative_intensity": null, "raman_active": true, "kinetic_energy": "O 47%, Mo 39%"}, {"frequency_cm-1": 99, "symmetry": "B2u (∥ b)", "relative_intensity": 1, "raman_active": false, "kinetic_energy": "K 54%, O 40%"}, {"frequency_cm-1": 99, "symmetry": "B3u (∥ a)", "relative_intensity": 0, "raman_active": false, "kinetic_energy": "Mo 49%, O 48%"}, {"frequency_cm-1": 101, "symmetry": "B2u (∥ b)", "relative_intensity": 1, "raman_active": false, "kinetic_energy": "K 68%, O 28%"}, {"frequency_cm-1": 109, "symmetry": "B2g", "relative_intensity": null, "raman_active": true, "kinetic_energy": "K 86%"}, {"frequency_cm-1": 117, "symmetry": "B3g", "relative_intensity": null, "raman_active": true, "kinetic_energy": "Mo 48%, O 46%"}, {"frequency_cm-1": 124, "symmetry": "Ag", "relative_intensity": null, "raman_active": true, "kinetic_energy": "Mo 57%, O 36%"}, {"frequency_cm-1": 125, "symmetry": "B1u (∥ c)", "relative_intensity": 3, "raman_active": false, "kinetic_energy": "K 64%, O 22%"}, {"frequency_cm-1": 128, "symmetry": "B2u (∥ b)", "relative_intensity": 0, "raman_active": false, "kinetic_energy": "K 61%, O 37%"}, {"frequency_cm-1": 128, "symmetry": "B1g", "relative_intensity": null, "raman_active": true, "kinetic_energy": "O 45%, Mo 43%"}, {"frequency_cm-1": 144, "symmetry": "B1g", "relative_intensity": null, "raman_active": true, "kinetic_energy": "O 63%, K 28%"}, {"frequency_cm-1": 149, "symmetry": "Au", "relative_intensity": null, "raman_active": false, "kinetic_energy": "O 67%, Mo 25%"}, {"frequency_cm-1": 155, "symmetry": "B3u (∥ a)", "relative_intensity": 0, "raman_active": false, "kinetic_energy": "O 77%"}, {"frequency_cm-1": 160, "symmetry": "Ag", "relative_intensity": null, "raman_active": true, "kinetic_energy": "O 87%"}, {"frequency_cm-1": 161, "symmetry": "B2g", "relative_intensity": null, "raman_active": true, "kinetic_energy": "O 78%"}, {"frequency_cm-1": 166, "symmetry": "B1g", "relative_intensity": null, "raman_active": true, "kinetic_energy": "Mo 38%, O 34%, K 27%"}, {"frequency_cm-1": 170, "symmetry": "Au", "relative_intensity": null, "raman_active": false, "kinetic_energy": "O 56%, Mo 42%"}, {"frequency_cm-1": 171, "symmetry": "B1u (∥ c)", "relative_intensity": 1, "raman_active": false, "kinetic_energy": "O 78%, K 16%"}, {"frequency_cm-1": 172, "symmetry": "B3g", "relative_intensity": null, "raman_active": true, "kinetic_energy": "O 72%"}, {"frequency_cm-1": 180, "symmetry": "B3u (∥ a)", "relative_intensity": 3, "raman_active": false, "kinetic_energy": "O 82%"}, {"frequency_cm-1": 207, "symmetry": "B2u (∥ b)", "relative_intensity": 2, "raman_active": false, "kinetic_energy": "O 85%"}, {"frequency_cm-1": 211, "symmetry": "B3g", "relative_intensity": null, "raman_active": true, "kinetic_energy": "O 62%, Mo 22%, P 16%"}, {"frequency_cm-1": 219, "symmetry": "B1g", "relative_intensity": null, "raman_active": true, "kinetic_energy": "O 76%, P 22%", "motion": "shifts PO₄ groups"}, {"frequency_cm-1": 220, "symmetry": "B2g", "relative_intensity": null, "raman_active": true, "kinetic_energy": "O 70%, P 17%", "motion": "shifts PO₄ groups"}, {"frequency_cm-1": 226, "symmetry": "B1u (∥ c)", "relative_intensity": 22, "raman_active": false, "kinetic_energy": "O 54%, Mo 40%"}, {"frequency_cm-1": 233, "symmetry": "Ag", "relative_intensity": null, "raman_active": true, "kinetic_energy": "O 84%, P 16%"}, {"frequency_cm-1": 237, "symmetry": "B2u (∥ b)", "relative_intensity": 5, "raman_active": false, "kinetic_energy": "O 77%, Mo 15%"}, {"frequency_cm-1": 249, "symmetry": "B3g", "relative_intensity": null, "raman_active": true, "kinetic_energy": "O 85%", "motion": "turns PO₄ groups"}, {"frequency_cm-1": 262, "symmetry": "B2g", "relative_intensity": null, "raman_active": true, "kinetic_energy": "O 75%, P 24%", "motion": "shifts PO₄ groups"}, {"frequency_cm-1": 262, "symmetry": "B3u (∥ a)", "relative_intensity": 43, "raman_active": false, "kinetic_energy": "O 60%, Mo 40%"}, {"frequency_cm-1": 268, "symmetry": "B2g", "relative_intensity": null, "raman_active": true, "kinetic_energy": "O 88%"}, {"frequency_cm-1": 272, "symmetry": "B1u (∥ c)", "relative_intensity": 7, "raman_active": false, "kinetic_energy": "O 68%, Mo 29%"}, {"frequency_cm-1": 273, "symmetry": "Au", "relative_intensity": null, "raman_active": false, "kinetic_energy": "O 77%, P 22%", "motion": "shifts PO₄ groups"}, {"frequency_cm-1": 283, "symmetry": "B2u (∥ b)", "relative_intensity": 0, "raman_active": false, "kinetic_energy": "O 88%"}, {"frequency_cm-1": 289, "symmetry": "B3u (∥ a)", "relative_intensity": 7, "raman_active": false, "kinetic_energy": "O 82%, Mo 15%"}, {"frequency_cm-1": 292, "symmetry": "B3g", "relative_intensity": null, "raman_active": true, "kinetic_energy": "O 80%"}, {"frequency_cm-1": 300, "symmetry": "Au", "relative_intensity": null, "raman_active": false, "kinetic_energy": "O 99%", "motion": "turns PO₄ groups"}, {"frequency_cm-1": 302, "symmetry": "B1g", "relative_intensity": null, "raman_active": true, "kinetic_energy": "O 58%, Mo 41%"}, {"frequency_cm-1": 315, "symmetry": "B1g", "relative_intensity": null, "raman_active": true, "kinetic_energy": "O 85%", "motion": "turns PO₄ groups"}, {"frequency_cm-1": 318, "symmetry": "B3u (∥ a)", "relative_intensity": 5, "raman_active": false, "kinetic_energy": "O 75%, P 23%"}, {"frequency_cm-1": 320, "symmetry": "B2u (∥ b)", "relative_intensity": 2, "raman_active": false, "kinetic_energy": "O 78%"}, {"frequency_cm-1": 325, "symmetry": "B3g", "relative_intensity": null, "raman_active": true, "kinetic_energy": "O 72%, Mo 15%"}, {"frequency_cm-1": 334, "symmetry": "Ag", "relative_intensity": null, "raman_active": true, "kinetic_energy": "O 96%", "motion": "turns PO₄ groups"}, {"frequency_cm-1": 340, "symmetry": "B1u (∥ c)", "relative_intensity": 2, "raman_active": false, "kinetic_energy": "O 77%, Mo 21%", "motion": "turns PO₄ groups"}, {"frequency_cm-1": 342, "symmetry": "B2g", "relative_intensity": null, "raman_active": true, "kinetic_energy": "O 77%, P 20%"}, {"frequency_cm-1": 379, "symmetry": "B1u (∥ c)", "relative_intensity": 0, "raman_active": false, "kinetic_energy": "O 99%", "motion": "bends PO₄ groups"}, {"frequency_cm-1": 394, "symmetry": "B2g", "relative_intensity": null, "raman_active": true, "kinetic_energy": "O 84%"}, {"frequency_cm-1": 395, "symmetry": "Ag", "relative_intensity": null, "raman_active": true, "kinetic_energy": "O 82%, Mo 18%"}, {"frequency_cm-1": 397, "symmetry": "Au", "relative_intensity": null, "raman_active": false, "kinetic_energy": "O 97%", "motion": "bends PO₄ groups"}, {"frequency_cm-1": 403, "symmetry": "B1g", "relative_intensity": null, "raman_active": true, "kinetic_energy": "O 93%", "motion": "bends PO₄ groups"}, {"frequency_cm-1": 408, "symmetry": "B2u (∥ b)", "relative_intensity": 4, "raman_active": false, "kinetic_energy": "O 79%, Mo 20%"}, {"frequency_cm-1": 413, "symmetry": "Au", "relative_intensity": null, "raman_active": false, "kinetic_energy": "O 88%"}, {"frequency_cm-1": 427, "symmetry": "Ag", "relative_intensity": null, "raman_active": true, "kinetic_energy": "O 100%", "motion": "bends PO₄ groups"}, {"frequency_cm-1": 439, "symmetry": "B1u (∥ c)", "relative_intensity": 6, "raman_active": false, "kinetic_energy": "O 95%", "motion": "bends PO₄ groups"}, {"frequency_cm-1": 465, "symmetry": "B1g", "relative_intensity": null, "raman_active": true, "kinetic_energy": "O 96%", "motion": "bends PO₄ groups"}, {"frequency_cm-1": 472, "symmetry": "Ag", "relative_intensity": null, "raman_active": true, "kinetic_energy": "O 95%", "motion": "bends PO₄ groups"}, {"frequency_cm-1": 475, "symmetry": "Au", "relative_intensity": null, "raman_active": false, "kinetic_energy": "O 94%", "motion": "bends PO₄ groups"}, {"frequency_cm-1": 566, "symmetry": "B3g", "relative_intensity": null, "raman_active": true, "kinetic_energy": "O 76%, P 24%", "motion": "bends PO₄ groups"}, {"frequency_cm-1": 566, "symmetry": "B2u (∥ b)", "relative_intensity": 5, "raman_active": false, "kinetic_energy": "O 67%, P 32%", "motion": "bends PO₄ groups"}, {"frequency_cm-1": 567, "symmetry": "Ag", "relative_intensity": null, "raman_active": true, "kinetic_energy": "O 69%, P 30%", "motion": "bends PO₄ groups"}, {"frequency_cm-1": 570, "symmetry": "B3u (∥ a)", "relative_intensity": 7, "raman_active": false, "kinetic_energy": "O 72%, P 26%", "motion": "bends PO₄ groups"}, {"frequency_cm-1": 573, "symmetry": "B1g", "relative_intensity": null, "raman_active": true, "kinetic_energy": "O 63%, P 30%", "motion": "bends PO₄ groups"}, {"frequency_cm-1": 576, "symmetry": "B2g", "relative_intensity": null, "raman_active": true, "kinetic_energy": "O 79%, P 19%", "motion": "bends PO₄ groups"}, {"frequency_cm-1": 579, "symmetry": "B1u (∥ c)", "relative_intensity": 0, "raman_active": false, "kinetic_energy": "O 65%, P 27%", "motion": "bends PO₄ groups"}, {"frequency_cm-1": 592, "symmetry": "Au", "relative_intensity": null, "raman_active": false, "kinetic_energy": "O 69%, P 28%", "motion": "bends PO₄ groups"}, {"frequency_cm-1": 592, "symmetry": "B2u (∥ b)", "relative_intensity": 11, "raman_active": false, "kinetic_energy": "O 68%, P 31%", "motion": "bends PO₄ groups"}, {"frequency_cm-1": 602, "symmetry": "B3u (∥ a)", "relative_intensity": 3, "raman_active": false, "kinetic_energy": "O 65%, P 31%", "motion": "bends PO₄ groups"}, {"frequency_cm-1": 621, "symmetry": "B2g", "relative_intensity": null, "raman_active": true, "kinetic_energy": "O 68%, P 30%", "motion": "bends PO₄ groups"}, {"frequency_cm-1": 635, "symmetry": "B3g", "relative_intensity": null, "raman_active": true, "kinetic_energy": "O 70%, P 24%", "motion": "bends PO₄ groups"}, {"frequency_cm-1": 894, "symmetry": "B3u (∥ a)", "relative_intensity": 100, "raman_active": false, "kinetic_energy": "O 66%, P 33%", "motion": "stretches P–O antisymmetrically"}, {"frequency_cm-1": 906, "symmetry": "B3g", "relative_intensity": null, "raman_active": true, "kinetic_energy": "O 60%, P 39%", "motion": "stretches P–O antisymmetrically"}, {"frequency_cm-1": 912, "symmetry": "B1u (∥ c)", "relative_intensity": 79, "raman_active": false, "kinetic_energy": "O 82%", "motion": "stretches Mo–O"}, {"frequency_cm-1": 919, "symmetry": "B3u (∥ a)", "relative_intensity": 18, "raman_active": false, "kinetic_energy": "O 81%", "motion": "stretches Mo–O"}, {"frequency_cm-1": 933, "symmetry": "B2u (∥ b)", "relative_intensity": 1, "raman_active": false, "kinetic_energy": "O 78%", "motion": "stretches Mo–O"}, {"frequency_cm-1": 942, "symmetry": "B1g", "relative_intensity": null, "raman_active": true, "kinetic_energy": "O 83%", "motion": "stretches Mo–O"}, {"frequency_cm-1": 945, "symmetry": "Au", "relative_intensity": null, "raman_active": false, "kinetic_energy": "O 86%", "motion": "stretches Mo–O"}, {"frequency_cm-1": 954, "symmetry": "B3g", "relative_intensity": null, "raman_active": true, "kinetic_energy": "O 83%", "motion": "stretches Mo–O"}, {"frequency_cm-1": 959, "symmetry": "B2g", "relative_intensity": null, "raman_active": true, "kinetic_energy": "O 73%, P 20%", "motion": "stretches Mo–O"}, {"frequency_cm-1": 967, "symmetry": "B1u (∥ c)", "relative_intensity": 32, "raman_active": false, "kinetic_energy": "O 79%, P 18%", "motion": "stretches P–O"}, {"frequency_cm-1": 981, "symmetry": "Ag", "relative_intensity": null, "raman_active": true, "kinetic_energy": "O 82%", "motion": "stretches P–O"}, {"frequency_cm-1": 983, "symmetry": "B1g", "relative_intensity": null, "raman_active": true, "kinetic_energy": "O 87%", "motion": "stretches Mo–O"}, {"frequency_cm-1": 992, "symmetry": "B2u (∥ b)", "relative_intensity": 53, "raman_active": false, "kinetic_energy": "O 78%, P 19%", "motion": "stretches P–O antisymmetrically"}, {"frequency_cm-1": 992, "symmetry": "B2g", "relative_intensity": null, "raman_active": true, "kinetic_energy": "O 75%, P 21%", "motion": "stretches Mo–O"}, {"frequency_cm-1": 998, "symmetry": "Ag", "relative_intensity": null, "raman_active": true, "kinetic_energy": "O 82%", "motion": "stretches Mo–O"}, {"frequency_cm-1": 1000, "symmetry": "Au", "relative_intensity": null, "raman_active": false, "kinetic_energy": "O 99%", "motion": "stretches P–O symmetrically"}, {"frequency_cm-1": 1039, "symmetry": "B1u (∥ c)", "relative_intensity": 26, "raman_active": false, "kinetic_energy": "O 80%, P 19%", "motion": "stretches P–O"}, {"frequency_cm-1": 1043, "symmetry": "Ag", "relative_intensity": null, "raman_active": true, "kinetic_energy": "O 85%", "motion": "stretches P–O"}, {"frequency_cm-1": 1048, "symmetry": "B1g", "relative_intensity": null, "raman_active": true, "kinetic_energy": "O 76%, P 23%", "motion": "stretches P–O"}, {"frequency_cm-1": 1109, "symmetry": "B3g", "relative_intensity": null, "raman_active": true, "kinetic_energy": "O 57%, P 42%", "motion": "stretches P–O antisymmetrically"}, {"frequency_cm-1": 1116, "symmetry": "B3u (∥ a)", "relative_intensity": 3, "raman_active": false, "kinetic_energy": "O 57%, P 41%", "motion": "stretches P–O antisymmetrically"}, {"frequency_cm-1": 1134, "symmetry": "Au", "relative_intensity": null, "raman_active": false, "kinetic_energy": "O 67%, P 33%", "motion": "stretches P–O antisymmetrically"}, {"frequency_cm-1": 1162, "symmetry": "B2g", "relative_intensity": null, "raman_active": true, "kinetic_energy": "O 62%, P 38%", "motion": "stretches P–O antisymmetrically"}, {"frequency_cm-1": 1164, "symmetry": "B2u (∥ b)", "relative_intensity": 27, "raman_active": false, "kinetic_energy": "O 60%, P 39%", "motion": "stretches P–O antisymmetrically"}]}, "structure": {"origin_choice": 2, "cell": {"a": 11.142, "b": 12.373, "c": 15.503}, "sites": [["K", "16e", 0.3444, 0.125, 0.125], ["Mo", "16f", 0.125, 0.4029, 0.125], ["P", "16g", 0.125, 0.125, 0.4908], ["O", "32h", 0.0337, 0.0683, 0.4294], ["O", "32h", 0.0627, 0.0387, 0.7061], ["O", "32h", 0.0781, 0.3158, 0.2027]], "relaxed_in": "r²SCAN", "starting_structure": "a calculated one from the Materials Project"}, "ground_state": {"method": "r²SCAN", "program": "dft", "energy_above_hull_meV_per_atom": 0, "magnetic_order": "none"}, "notes_on_the_results": {"notes": ["The Born charges, as means over directions and each element's atoms, are 1.26 for K, 5.16 for Mo, 4.17 for P and −1.77 for O. A line's dipole needn't follow from the mean Born charges, since their principal values run from 4.16 to 6.66 for Mo, from 3.27 to 4.82 for P and from −4.41 to −0.54 for O."]}, "run_times": {"this_property": ["r²SCAN DFPT Γ-point phonons, permittivity and Born charges with their ground state (36 atoms, 16 k-points, further k-points of its own for the field's response): 96 s on 16 vCPUs (AMD EPYC)."]}}